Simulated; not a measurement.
{"formula": "AgFeCr2O8", "space_group": "P-3m1", "property": "electric field gradients and quadrupole couplings", "method": {"name": "r²SCAN+U (U = 2.5 eV on Fe and 1 eV on Cr)", "program": "dft", "known_error": "In our tests on 74 crystals, none a known magnet or with a U, 83 quadrupole couplings lay typically 10% from the measured ones, but small ones can be far off, and in four salts with nearly degenerate d orbitals Fe's Mössbauer splittings were mostly 1.6 to 3 times too large."}, "notes": ["The gradients are for atoms at rest. Vzz is the tensor's principal value of largest size. A coupling is the size of eQVzz/h, for the isotope's tabulated quadrupole moment Q (Stone, IAEA, INDC(NDS)-0833, 2021). A site's number counts its element's sites in the structure's order.", "The gradients are those of the magnetic state, whose order, uneven filling of the orbitals or slight distortion can give a site a gradient or an asymmetry that the structure's symmetry forbids. Where it makes a site's atoms differ, the largest is given. An NQR line leaves out the hyperfine field of that order, which would split it.", "The remaining notes are on the crystal's structure and ground state.", "In our tests on oxides, the gap in r²SCAN with a U missed measured ones by 0.5 eV on average, and was about as often too wide as too narrow.", "r²SCAN+U can choose the wrong magnetic order, or give one to a crystal that really has none."], "caution": "The crystal's structure or ground state is in some doubt; see the notes after the results.", "values": {"sites": {"Ag": {"Vzz_1e21_V_per_m2": -6.63, "asymmetry": 0.0}, "Fe": {"Vzz_1e21_V_per_m2": -0.36, "asymmetry": 0.0}, "Cr": {"Vzz_1e21_V_per_m2": -0.139, "asymmetry": 0.0, "isotope": "53Cr", "quadrupole_coupling_size_MHz": 0.503, "highest_NQR_line_MHz": 0.251}, "O1": {"Vzz_1e21_V_per_m2": 2.48, "asymmetry": 0.0, "Vzz_axis": "along c (towards a neighbouring Cr)", "isotope": "17O", "quadrupole_coupling_size_MHz": 1.53, "highest_NQR_line_MHz": 0.46}, "O2": {"Vzz_1e21_V_per_m2": 5.22, "asymmetry": 0.11, "Vzz_axis": "towards a neighbouring Cr", "isotope": "17O", "quadrupole_coupling_size_MHz": 3.23, "highest_NQR_line_MHz": 0.966}}}, "structure": {"cell": {"a": 5.475, "c": 6.312}, "sites": [["Ag", "1a", 0, 0, 0], ["Fe", "1b", 0, 0, 0.5], ["Cr", "2d", "1/3", "2/3", 0.2261], ["O", "2d", "1/3", "2/3", 0.9751], ["O", "6i", 0.1667, 0.8333, 0.3087]], "relaxed_in": "r²SCAN+U (U = 2.5 eV on Fe and 1 eV on Cr)", "starting_structure": "a calculated one from the Alexandria database"}, "ground_state": {"method": "r²SCAN+U", "program": "dft", "energy_above_hull_meV_per_atom": 27, "magnetic_order": "ferromagnetic", "kind_of_order_is_decided_in_this_method": false}, "notes_on_the_results": {"notes": ["By Löwdin's projections, O1's p orbital along the axis of Vzz holds 1.46 electrons, and the two across it 1.56 each on average; O2's p orbital along the axis of Vzz holds 1.54 electrons, and the two across it 1.66 each on average. These counts move charge from anions to cations, so they compare only between sites with like neighbours, and to about 0.03 electron. In our tests an imbalance of under 0.2 electron followed the gradient poorly.", "The remaining notes are on the crystal's structure and ground state.", "The magnetic order is undecided, since the lowest states are too close to rank with confidence."]}, "run_times": {"this_property": ["r²SCAN+U single point with electric field gradients (12 atoms, 288 k-points, spin-polarised): 31 s on 4 vCPUs (AMD EPYC).", "r²SCAN+U single point (12 atoms, 288 k-points, spin-polarised): 36 s on 4 vCPUs (AMD EPYC).", "Together these used 4.5 vCPU-minutes."]}}